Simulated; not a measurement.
{"formula": "CdIn2Se4", "space_group": "P-42m", "property": "Raman spectrum", "method": {"name": "harmonic modes at Γ, from force constants by displacements in r²SCAN+rVV10, and Born charges and Raman tensors by perturbation theory in r²SCAN, with Placzek's formula for a powder's areas at 532 nm and 300 K, off resonance", "program": "The DFT code, with our own scripts for the modes, their symmetries and their areas", "known_error": "In our tests on 40 insulators, half of 110 measured Raman lines were met within 1.4%, and nine in ten within 7%; the line of largest area was the one that is measured strongest in 8 of 10 crystals (whose spectra we took from memory), and no efficiency was set against a measured one."}, "notes": ["Strongest means of largest area. Widths aren't calculated, and a narrow line may stand taller.", "Only a few kinds of bond are examined in naming a mode's motion, so it may also stretch others.", "Stability away from Γ wasn't calculated.", "The remaining notes are on the crystal's structure and ground state.", "The gap in r²SCAN+rVV10 is typically 20 to 30% too narrow, by our tests."], "caution": "Some of these results are doubtful; see the notes after them.", "structure": {"cell": {"a": 5.797, "c": 5.953}, "sites": [["Cd", "1a", 0, 0, 0], ["In", "2f", 0.5, 0, 0.5], ["Se", "4n", 0.2747, 0.2747, 0.2323]], "relaxed_in": "r²SCAN+rVV10", "starting_structure": "a calculated one from the Materials Project"}, "values": {"lines_allowed_by_symmetry": 11, "strongest_line_cm-1": 143, "strongest_line_percent_of_area": 51, "strongest_line_efficiency_1e-9_per_cm_per_sr": 3800, "total_efficiency_1e-9_per_cm_per_sr": 7400, "lines": [{"frequency_cm-1": 50, "symmetry": "E", "area_percent_of_strongest": null, "kinetic_energy_and_motion": "Cd 39%, Se 33%, In 28%"}, {"frequency_cm-1": 67, "symmetry": "B2", "area_percent_of_strongest": 20, "kinetic_energy_and_motion": "Cd 50%, Se 46%"}, {"frequency_cm-1": 80, "symmetry": "E", "area_percent_of_strongest": 34, "kinetic_energy_and_motion": "Se 55%, In 45%"}, {"frequency_cm-1": 143, "symmetry": "A1", "area_percent_of_strongest": 100, "kinetic_energy_and_motion": "Se 100%"}, {"frequency_cm-1": 163, "symmetry": "B2", "area_percent_of_strongest": 5, "kinetic_energy_and_motion": "Se 67%, Cd 32%; stretches Cd–Se"}, {"frequency_cm-1": 177, "symmetry": "E", "area_percent_of_strongest": 8, "kinetic_energy_and_motion": "Se 42%, Cd 41%, In 17%; stretches Cd–Se"}, {"frequency_cm-1": 183, "symmetry": "E", "area_percent_of_strongest": 7, "kinetic_energy_and_motion": "Se 67%, In 31%; stretches In–Se"}, {"frequency_cm-1": 188, "symmetry": "A1", "area_percent_of_strongest": 23, "kinetic_energy_and_motion": "Se 100%"}, {"frequency_cm-1": 191, "symmetry": "B1", "area_percent_of_strongest": "<1", "kinetic_energy_and_motion": "Se 100%; stretches In–Se"}, {"frequency_cm-1": 209, "symmetry": "E", "area_percent_of_strongest": "<1", "kinetic_energy_and_motion": "Se 56%, In 44%; stretches In–Se"}, {"frequency_cm-1": 215, "symmetry": "B2", "area_percent_of_strongest": "<1", "kinetic_energy_and_motion": "In 61%, Se 39%; stretches In–Se"}], "optical_modes_by_where_symmetry_allows_them": {"Raman": "2A1 + B1", "Raman and infrared": "3B2 + 5E", "neither Raman nor infrared": "2A2"}, "mean_electronic_permittivity": 6.69}, "ground_state": {"method": "r²SCAN+rVV10", "program": "dft", "energy_above_hull_meV_per_atom": 0, "magnetic_order": "none"}, "notes_on_the_results": {"notes": ["Its lines under 50 cm⁻¹ aren't counted among the strongest, in the shares or in the efficiencies. They lie close to the laser's own line, and their areas go nearly as the inverse square of an unsure frequency. As calculated, and in percent of the strongest line above 50 cm⁻¹, the area is 2 at 50 cm⁻¹.", "In the vibration at 143 cm⁻¹, with the largest move of an atom taken as 0.1 Å, the first-order changes of length include +0.04 Å for In–Se (2.60 Å long) and +0.05 Å for Cd–Se (2.64 Å long).", "With a least direct gap of only 1.36 eV in r²SCAN+rVV10, the Raman strengths are rough, and in our test a gap of 1.2 eV gave ZnO the wrong strongest line. They grow fast as a gap narrows, so any error in the gap shows in them, and a laser of 2.33 eV that is near the real gap, or above it, gives other strengths, by resonance.", "Polar modes are given at their transverse frequencies, with only the Raman area that is scattered within about 15 cm⁻¹ of those. Their longitudinal and oblique waves scatter at other frequencies, up to 237 cm⁻¹, and are left out of the lines, the total and the shares."]}, "run_times": {"this_property": ["r²SCAN+rVV10 finite-difference Γ-point phonons with their ground state (7 atoms, 108 k-points): 41 s on 16 vCPUs (Intel Xeon).", "r²SCAN DFPT permittivity and Born charges with their ground state (7 atoms, 108 k-points, further k-points of its own for the field's response): 23 s on 16 vCPUs (AMD EPYC).", "r²SCAN DFPT Raman tensors and χ⁽²⁾ with their ground state (7 atoms, 4×4×4 k-mesh, 7×7×7 k-mesh for the density and further k-points of its own for the field's response): 3.7 min on 16 vCPUs (AMD EPYC).", "Together these used 76 vCPU-minutes."]}}